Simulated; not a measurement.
{"formula": "LiGa(NH2)4", "space_group": "P2_1", "property": "Seebeck coefficient against doping and temperature", "of": {"carriers": "electrons"}, "method": {"name": "Boltzmann equation at a constant relaxation time, on HSE06's bands with spin–orbit coupling, as our own script fitted them to its levels and r²SCAN's", "program": "The DFT code and BoltzTraP2 26.3.1", "known_error": "In our only tests with gaps over 1 eV in r²SCAN, on three oxides and TiCoSb, whose gaps reach 2.2 eV, it fell short of all 14 measured coefficients, typically by a third."}, "notes": ["BoltzTraP2 interpolated the bands from 151 k-points that symmetry leaves distinct, and misses further points near the edges by about 1 meV.", "Each mass is that of one parabolic band with as many electrons and the same conductivity or Seebeck coefficient.", "The values without an axis are for grains of all orientations side by side. In so low a symmetry the axes are the conductivity's principal ones, which are found anew at each doping and temperature.", "While one sign of carrier conducts, the coefficient depends on how the relaxation time changes with energy, and not on its length. The second set of values has scattering in proportion to the density of states, which in doped crystals missed measurements by more, nearly always falling short, and sometimes had the wrong sign.", "The highest power factor is sought among the dopings of 10¹⁷ to 10²¹ per cm³ that give the coefficient the carriers' own sign, and leave the Fermi level within 0.5 eV of the gap.", "Doping only moves the Fermi level in the static crystal's bands, which is crude at 10²¹ per cm³. Phonon drag and polarons are left out, and whether the crystal can be so doped or so heated isn't calculated.", "The remaining notes are on the crystal's structure and ground state.", "The gap in r²SCAN+rVV10 is typically 20 to 30% too narrow, by our tests."], "caution": "Some of these results are doubtful; see the notes after them.", "structure": {"cell": {"a": 5.834, "b": 7.285, "c": 5.741, "beta": 103.85}, "sites": [["Li", "2a", 0.1173, 0, 0.3934], ["Ga", "2a", 0.3777, 0.2773, 0.65], ["N", "2a", 0.2382, 0.4879, 0.7594], ["N", "2a", 0.2409, 0.0613, 0.7626], ["N", "2a", 0.2459, 0.2539, 0.3113], ["N", "2a", 0.2841, 0.7793, 0.2825], ["H", "2a", 0.158, 0.0986, 0.8925], ["H", "2a", 0.113, 0.3463, 0.2558], ["H", "2a", 0.2484, 0.4864, 0.9386], ["H", "2a", 0.2206, 0.6612, 0.3386], ["H", "2a", 0.2147, 0.7814, 0.1019], ["H", "2a", 0.3191, 0.6066, 0.7314], ["H", "2a", 0.3726, -0.0228, 0.8502], ["H", "2a", 0.359, 0.2694, 0.2037]], "relaxed_in": "r²SCAN+rVV10", "starting_structure": "a calculated one from the Materials Project"}, "values": {"net_doping_per_cm3": [1e+18, 1e+19, 1e+20, 1e+21], "seebeck_coefficient_microvolt_per_K": {"300 K": [-397, -207, -65, null], "600 K": [-487, -292, -120, null], "900 K": [-541, -344, -161, null]}, "seebeck_coefficient_with_scattering_by_density_of_states_microvolt_per_K": {"300 K": [-347, -164, -42, null], "600 K": [-438, -245, -83, null], "900 K": [-490, -295, -118, null]}, "seebeck_coefficient_by_axis_microvolt_per_K": {"best conducting": {"300 K": [-397, -207, -65, null], "600 K": [-487, -292, -120, null], "900 K": [-541, -344, -162, null]}, "second": {"300 K": [-397, -207, -65, null], "600 K": [-487, -292, -119, null], "900 K": [-540, -344, -161, null]}, "third": {"300 K": [-397, -207, -65, null], "600 K": [-488, -292, -120, null], "900 K": [-541, -344, -161, null]}}, "conductivity_over_relaxation_time_1e18_per_ohm_m_s": {"300 K": [0.059, 0.58, 5.6, null], "600 K": [0.057, 0.57, 5.5, null], "900 K": [0.056, 0.55, 5.4, null]}, "conductivity_over_relaxation_time_by_axis_1e18_per_ohm_m_s": {"best conducting": {"300 K": [0.061, 0.61, 5.8, null], "600 K": [0.06, 0.59, 5.7, null], "900 K": [0.058, 0.58, 5.6, null]}, "second": {"300 K": [0.061, 0.61, 5.8, null], "600 K": [0.059, 0.59, 5.7, null], "900 K": [0.058, 0.58, 5.6, null]}, "third": {"300 K": [0.054, 0.53, 5.1, null], "600 K": [0.052, 0.52, 5.1, null], "900 K": [0.051, 0.51, 5.0, null]}}, "fermi_level_above_the_conduction_band_bottom_eV": {"300 K": [-0.05, 0.02, 0.16, null], "600 K": [-0.16, -0.04, 0.15, null], "900 K": [-0.29, -0.11, 0.12, null]}, "conductivity_mass_in_electron_masses": {"300 K": [0.48, 0.48, 0.5, null], "600 K": [0.49, 0.49, 0.51, null], "900 K": [0.51, 0.51, 0.52, null]}, "seebeck_mass_in_electron_masses": {"300 K": [0.47, 0.47, 0.48, null], "600 K": [0.48, 0.48, 0.48, null], "900 K": [0.48, 0.48, 0.49, null]}, "highest_power_factor_over_relaxation_time_1e10_W_per_m_K2_s": {"300 K": 2.9, "600 K": 7.9, "900 K": 14}, "doping_at_that_power_factor_per_cm3": {"300 K": 3e+19, "600 K": 8e+19, "900 K": 1e+20}, "seebeck_coefficient_at_that_power_factor_microvolt_per_K": {"300 K": -130, "600 K": -132, "900 K": -135}, "gap_of_these_bands_eV": 4.6}, "ground_state": {"method": "r²SCAN+rVV10", "program": "dft", "energy_above_hull_meV_per_atom": 6, "magnetic_order": "none"}, "notes_on_the_results": {"notes": ["The bands are r²SCAN's, corrected by a fit to HSE06's own levels at 46 k-points. Near the edges the fit misses a point that is left out of it by about 1 meV, on average.", "The bands have a gap of 4.60 eV, against a gap of 3.59 eV in r²SCAN with spin–orbit coupling.", "Within 0.3 eV of their bottom, the conduction bands have minima at Γ (one valley).", "A null Seebeck coefficient at one doping is where the Fermi level would lie over 0.5 eV beyond the gap, which wasn't calculated.", "The remaining notes are on the crystal's structure and ground state.", "The crystal lies 6 meV per atom above another structure of this formula, one from the Materials Project in space group P2_1/c."]}, "run_times": {"this_property": ["r²SCAN single point (28 atoms, 40 k-points): 11 s on 4 vCPUs (AMD EPYC).", "r²SCAN single point (28 atoms, 160 k-points): 8 s on 16 vCPUs (AMD EPYC).", "r²SCAN single point with band energies (28 atoms, 40 k-points, bands at 108 k-points): 12 s on 16 vCPUs (AMD EPYC).", "r²SCAN single point with band energies (28 atoms, 40 k-points, bands at 5 k-points): 11 s on 4 vCPUs (AMD EPYC).", "r²SCAN+SOC single point with band energies, 4 runs (28 atoms, 40 k-points): from 22 s (bands at 9 k-points) to 50 s (bands at 40 k-points) on 16 vCPUs (Intel Xeon), summing to 2.3 min.", "Gaussian-process model of a hybrid's correction to the bands, 3 runs: 2 to 3 s each on 4 vCPUs (AMD EPYC), summing to 7 s.", "HSE06+SOC single point with band energies, 2 runs (28 atoms, 20 k-points, light settings): 2.8 min (bands at 16 k-points) and 3.7 min (bands at 21 k-points) on 16 vCPUs (Intel Xeon).", "BoltzTraP2, band interpolation and Boltzmann transport (28 atoms, 14 bands, 151 irreducible k-points): 8 s on 4 vCPUs (AMD EPYC).", "BoltzTraP2, band interpolation and search for valleys (28 atoms, 14 bands, 151 irreducible k-points): 4 s on 4 vCPUs (AMD EPYC).", "Together these used 2.5 vCPU-hours."]}}